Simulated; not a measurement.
{"formula": "MnGeO", "space_group": "P1", "property": "orbital make-up of the electronic states", "method": {"name": "r²SCAN, with Löwdin's projections of the states", "program": "our DFT code", "known_error": "In our tests on 61 crystals, our DFT code and VASP agreed within 0.05 eV on a centre and 1 point on a share nine times in ten, but another choice of orbitals often changes a share by 10 to 60% of itself, and typically moves a centre by 0.1 eV, or by 0.3 for an early metal's d and 0.7 for a metal's p."}, "notes": ["Our DFT code projects the states on free atoms' orbitals, made orthogonal by Löwdin's method, and our own script averages over energy, so counts and shares are approximate.", "A shell's centre is the mean energy of the middle 80% of its filled states, over all its element's atoms, and its marks are the means around their 10% and 90% points. Its count includes its share of the bonds, so a formally empty shell has one too.", "What a shell has below the lowest energy that is counted, as in the 2s bands of N, O and F, is left out, so its count can be short.", "Energies are from the Fermi level, and states are counted down to −12 eV, or −17 for Ge 4s. A shell may have gaps between its marks, so its centre is a mean and needn't be a level. Weight in a distant band can pull a mark far out, and the centre too.", "Densities of states are of both spins, and are converged to about 5%, except beside narrow peaks and in dips. Those at the Fermi level are averaged over about 0.1 eV, so beside a steep edge they take in its tail.", "The rest of the states lies in shells that aren't named, such as most elements' outer s, or in no orbital, as between the atoms. Most metals' empty p shells aren't projected on, so their neighbours' counts and shares take in part of that weight.", "The remaining notes are on the crystal's structure and ground state.", "Without a U, r²SCAN can turn an insulating oxide or halide with moments into a metal.", "r²SCAN can give a metal moments that are too large, or that the real one lacks, and can choose the wrong order.", "r²SCAN's large moments on Mn made several metals' volumes over 5% too large in our tests."], "caution": "The crystal's structure or ground state is in some doubt; see the notes after the results.", "values": {"filled_shells": {"Mn 3d": {"electrons_per_atom": 5.3, "centre_eV": -3.44, "lower_mark_eV": -6.3, "upper_mark_eV": -1.4}, "Ge 4s": {"electrons_per_atom": 1.5, "centre_eV": -8.06, "lower_mark_eV": -11.2, "upper_mark_eV": -2.6}, "Ge 4p": {"electrons_per_atom": 2.5, "centre_eV": -3.6, "lower_mark_eV": -8.7, "upper_mark_eV": -0.7}, "O 2p": {"electrons_per_atom": 5.1, "centre_eV": -5.61, "lower_mark_eV": -7.6, "upper_mark_eV": -2.4}}, "states_at_the_fermi_level_per_eV_per_atom": 0.27, "mean_states_per_eV_per_atom_in_ranges_from_the_fermi_level": {"−1.5 to 0 eV": 0.33, "−0.3 to 0 eV": 0.28, "0 to 0.3 eV": 0.24, "0 to 1.5 eV": 0.26}, "shares_at_the_fermi_level_percent": {"Ge 4p": 44, "Mn 3d": 31, "O 2p": 12, "Ge 4s": 7, "the rest": 6}, "states_at_the_fermi_level_per_eV_per_atom_of_its_element": {"Mn 3d": 0.25, "Ge 4s": 0.06, "Ge 4p": 0.36, "O 2p": 0.099}}, "structure": {"cell": {"a": 2.909, "b": 5.339, "c": 6.377, "alpha": 111.16, "beta": 91.13, "gamma": 104.53}, "sites": [["Mn", "1a", 0, 0, 0], ["Mn", "1a", 0.2824, 0.5795, 0.2205], ["Ge", "1a", 0.2257, 0.4785, 0.6322], ["Ge", "1a", 0.9628, 0.9368, 0.5538], ["O", "1a", 0.3478, 0.6971, 0.9466], ["O", "1a", 0.6434, 0.2934, 0.1195]], "relaxed_in": "r²SCAN", "starting_structure": "a calculated one from the Alexandria database"}, "ground_state": {"method": "r²SCAN", "program": "our DFT code", "energy_above_hull_meV_per_atom": 285, "magnetic_order": "antiferromagnetic"}, "notes_on_the_results": {"notes": ["Within 1.5 eV of the Fermi level the density of states, per eV and atom and averaged over about 0.1 eV, is highest (0.51) at −0.65 eV. It stays above half of that from −0.93 to +0.08 eV. Within 1.5 eV of the Fermi level it is lowest (0.19) at +0.85 eV.", "The remaining notes are on the crystal's structure and ground state.", "The crystal's relaxation began in space group Cm with 6 atoms in the primitive cell, and didn't keep that symmetry."]}, "run_times": {"this_property": ["Our DFT code, r²SCAN single point with density of states (12 atoms, 336 k-points, 2,002-point k-mesh for the density of states, spin-polarised): 6.4 min on 16 vCPUs (Intel Xeon)."]}}